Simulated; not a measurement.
{"material": "amorphous Zr₀.₇Ta₀.₃O₂.₁₅ on GaN", "family": "amorphous insulators on GaN and silicon carbide", "design": {"channel": "GaN", "host": "Zr", "guest": "Ta", "share": 0.3, "nitrogen": 0}, "what": "one periodic stack of amorphous Zr₀.₇Ta₀.₃O₂.₁₅ and GaN(0001), with two interfaces", "formula": "Ga120Ta10Zr23H18N120O80", "method": "Quenched from the melt with the learned potential PET-MAD, and partly relaxed in r²SCAN with the channel's inner planes held. The barriers use this stack's line-up, HSE06 edges for the channel, and dielectric-dependent PBE0 edges for the vibrating glass. The channel is two mirrored halves, whose backs are capped with hydrogen and face each other across a gap.", "check_against_measurements": {"summary": "Barriers for holes were compared with 18 photoemission values from three groups, mostly of simple oxides on GaN. A change of insulator within one group's values was 0.63 eV off, against 1.03 eV for predicting no change, but among the metal oxides alone it was hardly better than predicting no change. Barriers for electrons failed the same check (1.6 eV off, no better than no change), and oxynitrides, the interface's own dipole and the other properties are unchecked.", "properties": {"barrier for holes": {"bar": "missed, with an error in a change of 0.63 eV, where 0.5 was allowed and predicting no change gives 1.03", "least_change_taken_as_resolved": "0.65 eV"}}, "failed": {"barrier for electrons": "an error in a change of 1.63 eV, against a bar of 0.50 and 1.60 for predicting no change"}}, "known_limit": "Against 12 measured cases on GaN and SiC, ten of this method's conduction edges were within about 0.8 eV, as often high as low. MgO's was about 3 eV too low, and that of an oxide of Al and Ti 1.5 eV too high. So a change in the barrier for electrons between insulators was no better than predicting none.", "caveats": ["By our own rule, a cell is partly crystallised if its cations' strongest Bragg peak is over half a perfect crystal's. Glassy ones have 0.15 to 0.4 of it, and some lie between.", "The hybrid's gaps of these glasses can miss those of real films by about 2 eV either way. Silica's is 9.9 eV against a measured 8.9 (Afanas'ev and Stesmans, 2000), and MgO's barriers on GaN are 2.3 eV for holes and 0.1 for electrons, against a measured 1.2 and 2.8 (Supardan and colleagues, 2019)."], "against_photoemission": "This very pair wasn't compared. In the check's ZrO₂ on GaN, the insulator's conduction edge over the channel's valence edge is 0.32 eV below one group's measured value, and the barrier for holes is 0.75 eV above one group's measured value. This design may miss by another amount.", "quench_ps": 13.8, "partly_crystallised": false, "strongest_bragg_peak_of_the_cations": 0.229, "barriers_ev": {"electrons": 1.24, "holes": 1.222}, "r2scan_gap_at_one_k_point_ev": 2.134, "largest_force_left_ev_angstrom": 0.049, "structure_from_learned_potential": {"lattice_angstrom": [[9.567, 5.524, 0.0], [-9.567, 5.524, 0.0], [0.0, 0.0, 45.202]], "sites_fractional": [["Ga", 0.9986, 0.5018, 0.6212], ["Ga", 0.1712, 0.8321, 0.6215], ["Ga", 0.9988, 0.0008, 0.622], ["Ga", 0.1651, 0.3359, 0.6183], ["Ga", 0.337, 0.6626, 0.6215], ["Ga", 0.3305, 0.1621, 0.6224], ["Ga", 0.5039, 0.4979, 0.6166], ["Ga", 0.6646, 0.8311, 0.6176], ["Ga", 0.5004, 0.0006, 0.6228], ["Ga", 0.6681, 0.3324, 0.6211], ["Ga", 0.8349, 0.67, 0.6212], ["Ga", 0.8288, 0.1626, 0.6228], ["N", 0.17, 0.6643, 0.607], ["N", 0.3345, 0.9996, 0.6072], ["N", 0.1657, 0.1669, 0.6072], ["N", 0.335, 0.4986, 0.6052], ["N", 0.4959, 0.8327, 0.6069], ["N", 0.498, 0.3258, 0.6067], ["N", 0.6706, 0.6674, 0.6047], ["N", 0.8347, 0.0008, 0.6063], ["N", 0.6656, 0.1636, 0.6067], ["N", 0.8334, 0.502, 0.6069], ["N", 0.0056, 0.838, 0.6074], ["N", 0.994, 0.3319, 0.6073], ["Ga", 0.1673, 0.6664, 0.5637], ["Ga", 0.3338, 0.0, 0.564], ["Ga", 0.1666, 0.1659, 0.5637], ["Ga", 0.3333, 0.5004, 0.5625], ["Ga", 0.4986, 0.8336, 0.5635], ["Ga", 0.4996, 0.3309, 0.5634], ["Ga", 0.6683, 0.6672, 0.5623], ["Ga", 0.8345, 0.0012, 0.5634], ["Ga", 0.6665, 0.1656, 0.5639], ["Ga", 0.8333, 0.5004, 0.5637], ["Ga", 0.0011, 0.8345, 0.5639], ["Ga", 0.9979, 0.3329, 0.5637], ["N", 0.0, 0.5, 0.5491], ["N", 0.1667, 0.8333, 0.5491], ["N", 0.0, 0.0, 0.5491], ["N", 0.1667, 0.3333, 0.5491], ["N", 0.3333, 0.6667, 0.5491], ["N", 0.3333, 0.1667, 0.5491], ["N", 0.5, 0.5, 0.5491], ["N", 0.6667, 0.8333, 0.5491], ["N", 0.5, 0.0, 0.5491], ["N", 0.6667, 0.3333, 0.5491], ["N", 0.8333, 0.6667, 0.5491], ["N", 0.8333, 0.1667, 0.5491], ["Ga", 0.0, 0.5, 0.5058], ["Ga", 0.1667, 0.8333, 0.5058], ["Ga", 0.0, 0.0, 0.5058], ["Ga", 0.1667, 0.3333, 0.5058], ["Ga", 0.3333, 0.6667, 0.5058], ["Ga", 0.3333, 0.1667, 0.5058], ["Ga", 0.5, 0.5, 0.5058], ["Ga", 0.6667, 0.8333, 0.5058], ["Ga", 0.5, 0.0, 0.5058], ["Ga", 0.6667, 0.3333, 0.5058], ["Ga", 0.8333, 0.6667, 0.5058], ["Ga", 0.8333, 0.1667, 0.5058], ["N", 0.1667, 0.6667, 0.4916], ["N", 0.3333, 1.0, 0.4916], ["N", 0.1667, 0.1667, 0.4916], ["N", 0.3333, 0.5, 0.4916], ["N", 0.5, 0.8333, 0.4916], ["N", 0.5, 0.3333, 0.4916], ["N", 0.6667, 0.6667, 0.4916], ["N", 0.8333, 1.0, 0.4916], ["N", 0.6667, 0.1667, 0.4916], ["N", 0.8333, 0.5, 0.4916], ["N", 0.0, 0.8333, 0.4916], ["N", 1.0, 0.3333, 0.4916], ["Ga", 0.1667, 0.6667, 0.4483], ["Ga", 0.3333, 1.0, 0.4483], ["Ga", 0.1667, 0.1667, 0.4483], ["Ga", 0.3333, 0.5, 0.4483], ["Ga", 0.5, 0.8333, 0.4483], ["Ga", 0.5, 0.3333, 0.4483], ["Ga", 0.6667, 0.6667, 0.4483], ["Ga", 0.8333, 1.0, 0.4483], ["Ga", 0.6667, 0.1667, 0.4483], ["Ga", 0.8333, 0.5, 0.4483], ["Ga", 0.0, 0.8333, 0.4483], ["Ga", 1.0, 0.3333, 0.4483], ["N", 0.0, 0.5, 0.4342], ["N", 0.1667, 0.8333, 0.4342], ["N", 0.0, 0.0, 0.4342], ["N", 0.1667, 0.3333, 0.4342], ["N", 0.3333, 0.6667, 0.4342], ["N", 0.3333, 0.1667, 0.4342], ["N", 0.5, 0.5, 0.4342], ["N", 0.6667, 0.8333, 0.4342], ["N", 0.5, 0.0, 0.4342], ["N", 0.6667, 0.3333, 0.4342], ["N", 0.8333, 0.6667, 0.4342], ["N", 0.8333, 0.1667, 0.4342], ["Ga", 0.0, 0.5, 0.3909], ["Ga", 0.1667, 0.8333, 0.3909], ["Ga", 0.0, 0.0, 0.3909], ["Ga", 0.1667, 0.3333, 0.3909], ["Ga", 0.3333, 0.6667, 0.3909], ["Ga", 0.3333, 0.1667, 0.3909], ["Ga", 0.5, 0.5, 0.3909], ["Ga", 0.6667, 0.8333, 0.3909], ["Ga", 0.5, 0.0, 0.3909], ["Ga", 0.6667, 0.3333, 0.3909], ["Ga", 0.8333, 0.6667, 0.3909], ["Ga", 0.8333, 0.1667, 0.3909], ["N", 0.1667, 0.6667, 0.3767], ["N", 0.3333, 1.0, 0.3767], ["N", 0.1667, 0.1667, 0.3767], ["N", 0.3333, 0.5, 0.3767], ["N", 0.5, 0.8333, 0.3767], ["N", 0.5, 0.3333, 0.3767], ["N", 0.6667, 0.6667, 0.3767], ["N", 0.8333, 1.0, 0.3767], ["N", 0.6667, 0.1667, 0.3767], ["N", 0.8333, 0.5, 0.3767], ["N", 0.0, 0.8333, 0.3767], ["N", 1.0, 0.3333, 0.3767], ["H", 0.3333, 1.0, 0.3542], ["H", 0.1667, 0.1667, 0.3542], ["H", 0.3333, 0.5, 0.3542], ["H", 0.5, 0.8333, 0.3542], ["H", 0.6667, 0.6667, 0.3542], ["H", 0.6667, 0.1667, 0.3542], ["H", 0.8333, 0.5, 0.3542], ["H", 0.0, 0.8333, 0.3542], ["H", 1.0, 0.3333, 0.3542], ["Ga", 0.0023, 0.5018, 0.0008], ["Ga", 0.1672, 0.8352, 0.001], ["Ga", 0.999, 0.9998, 0.9998], ["Ga", 0.1687, 0.3356, 0.0008], ["Ga", 0.332, 0.6674, 0.9992], ["Ga", 0.3339, 0.1651, 0.0006], ["Ga", 0.5029, 0.5023, 0.0013], ["Ga", 0.6684, 0.8337, 0.9993], ["Ga", 0.4981, 0.9954, 0.998], ["Ga", 0.6667, 0.3328, 0.0074], ["Ga", 0.8334, 0.6688, 0.9988], ["Ga", 0.8376, 0.1671, 0.0004], ["N", 0.1656, 0.6682, 0.0147], ["N", 0.3366, 0.0013, 0.0145], ["N", 0.1669, 0.1668, 0.0141], ["N", 0.3344, 0.5022, 0.0143], ["N", 0.5014, 0.8324, 0.0138], ["N", 0.4994, 0.3314, 0.0152], ["N", 0.6682, 0.6669, 0.0146], ["N", 0.8346, 0.0005, 0.0147], ["N", 0.6669, 0.1644, 0.013], ["N", 0.8336, 0.5012, 0.0141], ["N", 0.9997, 0.8341, 0.0143], ["N", 0.0024, 0.3363, 0.0147], ["Ga", 0.1673, 0.6674, 0.0575], ["Ga", 0.3342, 0.0001, 0.0573], ["Ga", 0.1662, 0.1663, 0.0573], ["Ga", 0.3333, 0.5009, 0.0573], ["Ga", 0.5004, 0.8329, 0.0568], ["Ga", 0.4982, 0.333, 0.0585], ["Ga", 0.6673, 0.6673, 0.0573], ["Ga", 0.8336, 0.9994, 0.0574], ["Ga", 0.6663, 0.1639, 0.0576], ["Ga", 0.8352, 0.5025, 0.058], ["Ga", 0.0001, 0.8338, 0.0572], ["Ga", 0.0006, 0.3337, 0.0576], ["N", 0.0, 0.5, 0.0716], ["N", 0.1667, 0.8333, 0.0716], ["N", 0.0, 0.0, 0.0716], ["N", 0.1667, 0.3333, 0.0716], ["N", 0.3333, 0.6667, 0.0716], ["N", 0.3333, 0.1667, 0.0716], ["N", 0.5, 0.5, 0.0716], ["N", 0.6667, 0.8333, 0.0716], ["N", 0.5, 0.0, 0.0716], ["N", 0.6667, 0.3333, 0.0716], ["N", 0.8333, 0.6667, 0.0716], ["N", 0.8333, 0.1667, 0.0716], ["Ga", 0.0, 0.5, 0.1149], ["Ga", 0.1667, 0.8333, 0.1149], ["Ga", 0.0, 0.0, 0.1149], ["Ga", 0.1667, 0.3333, 0.1149], ["Ga", 0.3333, 0.6667, 0.1149], ["Ga", 0.3333, 0.1667, 0.1149], ["Ga", 0.5, 0.5, 0.1149], ["Ga", 0.6667, 0.8333, 0.1149], ["Ga", 0.5, 0.0, 0.1149], ["Ga", 0.6667, 0.3333, 0.1149], ["Ga", 0.8333, 0.6667, 0.1149], ["Ga", 0.8333, 0.1667, 0.1149], ["N", 0.1667, 0.6667, 0.1291], ["N", 0.3333, 1.0, 0.1291], ["N", 0.1667, 0.1667, 0.1291], ["N", 0.3333, 0.5, 0.1291], ["N", 0.5, 0.8333, 0.1291], ["N", 0.5, 0.3333, 0.1291], ["N", 0.6667, 0.6667, 0.1291], ["N", 0.8333, 1.0, 0.1291], ["N", 0.6667, 0.1667, 0.1291], ["N", 0.8333, 0.5, 0.1291], ["N", 0.0, 0.8333, 0.1291], ["N", 1.0, 0.3333, 0.1291], ["Ga", 0.1667, 0.6667, 0.1724], ["Ga", 0.3333, 1.0, 0.1724], ["Ga", 0.1667, 0.1667, 0.1724], ["Ga", 0.3333, 0.5, 0.1724], ["Ga", 0.5, 0.8333, 0.1724], ["Ga", 0.5, 0.3333, 0.1724], ["Ga", 0.6667, 0.6667, 0.1724], ["Ga", 0.8333, 1.0, 0.1724], ["Ga", 0.6667, 0.1667, 0.1724], ["Ga", 0.8333, 0.5, 0.1724], ["Ga", 0.0, 0.8333, 0.1724], ["Ga", 1.0, 0.3333, 0.1724], ["N", 0.0, 0.5, 0.1865], ["N", 0.1667, 0.8333, 0.1865], ["N", 0.0, 0.0, 0.1865], ["N", 0.1667, 0.3333, 0.1865], ["N", 0.3333, 0.6667, 0.1865], ["N", 0.3333, 0.1667, 0.1865], ["N", 0.5, 0.5, 0.1865], ["N", 0.6667, 0.8333, 0.1865], ["N", 0.5, 0.0, 0.1865], ["N", 0.6667, 0.3333, 0.1865], ["N", 0.8333, 0.6667, 0.1865], ["N", 0.8333, 0.1667, 0.1865], ["Ga", 0.0, 0.5, 0.2298], ["Ga", 0.1667, 0.8333, 0.2298], ["Ga", 0.0, 0.0, 0.2298], ["Ga", 0.1667, 0.3333, 0.2298], ["Ga", 0.3333, 0.6667, 0.2298], ["Ga", 0.3333, 0.1667, 0.2298], ["Ga", 0.5, 0.5, 0.2298], ["Ga", 0.6667, 0.8333, 0.2298], ["Ga", 0.5, 0.0, 0.2298], ["Ga", 0.6667, 0.3333, 0.2298], ["Ga", 0.8333, 0.6667, 0.2298], ["Ga", 0.8333, 0.1667, 0.2298], ["N", 0.1667, 0.6667, 0.244], ["N", 0.3333, 1.0, 0.244], ["N", 0.1667, 0.1667, 0.244], ["N", 0.3333, 0.5, 0.244], ["N", 0.5, 0.8333, 0.244], ["N", 0.5, 0.3333, 0.244], ["N", 0.6667, 0.6667, 0.244], ["N", 0.8333, 1.0, 0.244], ["N", 0.6667, 0.1667, 0.244], ["N", 0.8333, 0.5, 0.244], ["N", 0.0, 0.8333, 0.244], ["N", 1.0, 0.3333, 0.244], ["H", 0.3333, 1.0, 0.2666], ["H", 0.1667, 0.1667, 0.2666], ["H", 0.3333, 0.5, 0.2666], ["H", 0.5, 0.8333, 0.2666], ["H", 0.6667, 0.6667, 0.2666], ["H", 0.6667, 0.1667, 0.2666], ["H", 0.8333, 0.5, 0.2666], ["H", 0.0, 0.8333, 0.2666], ["H", 1.0, 0.3333, 0.2666], ["O", 0.1191, 0.6808, 0.906], ["O", 0.4836, 0.5905, 0.8457], ["O", 0.6867, 0.3217, 0.6607], ["O", 0.12, 0.884, 0.7106], ["Zr", 0.0002, 0.184, 0.9323], ["O", 0.6521, 0.8256, 0.6574], ["O", 0.5904, 0.7817, 0.7585], ["O", 0.409, 0.3303, 0.826], ["Zr", 0.3433, 0.3538, 0.9359], ["Zr", 0.002, 0.6929, 0.6877], ["Zr", 0.9995, 0.394, 0.8205], ["O", 0.7238, 0.6016, 0.8275], ["O", 0.8776, 0.1798, 0.8353], ["Ta", 0.9705, 0.0758, 0.8108], ["Zr", 0.7893, 0.946, 0.6852], ["O", 0.8916, 0.4173, 0.8544], ["O", 0.4331, 0.7024, 0.8044], ["O", 0.8559, 0.0227, 0.9049], ["Zr", 0.1684, 0.1946, 0.6836], ["O", 0.2937, 0.966, 0.9091], ["O", 0.5296, 0.5103, 0.6564], ["O", 0.7009, 0.838, 0.96], ["O", 0.0411, 0.9599, 0.7986], ["O", 0.6007, 0.0456, 0.7692], ["Zr", 0.7149, 0.6655, 0.7403], ["O", 0.2635, 0.8068, 0.856], ["O", 0.8033, 0.4304, 0.9087], ["O", 0.4516, 0.7742, 0.9014], ["O", 0.5256, 0.2578, 0.8857], ["O", 0.325, 0.1667, 0.9593], ["O", 0.2013, 0.5108, 0.835], ["O", 0.6512, 0.852, 0.8559], ["Zr", 0.3809, 0.7205, 0.7524], ["O", 0.8705, 0.6996, 0.6608], ["O", 0.0704, 0.3192, 0.713], ["O", 0.6831, 0.6967, 0.9011], ["O", 0.6245, 0.7082, 0.7052], ["O", 0.1775, 0.3305, 0.9595], ["O", 0.7094, 0.0284, 0.7145], ["Zr", 0.3319, 0.462, 0.8081], ["O", 0.4924, 0.0143, 0.6642], ["O", 0.372, 0.8543, 0.723], ["Ta", 0.9917, 0.5019, 0.9201], ["Ta", 0.7179, 0.3127, 0.8744], ["O", 0.7881, 0.7487, 0.7816], ["O", 0.8721, 0.1774, 0.9612], ["O", 0.03, 0.3613, 0.9101], ["Zr", 0.8995, 0.4769, 0.7459], ["O", 0.5697, 0.4677, 0.7359], ["O", 0.9621, 0.3659, 0.7751], ["O", 0.2861, 0.1291, 0.6631], ["Zr", 0.6341, 0.7361, 0.812], ["O", 0.1138, 0.2759, 0.8093], ["O", 0.0208, 0.5308, 0.6624], ["Zr", 0.8219, 0.8103, 0.9334], ["O", 0.9915, 0.7619, 0.8485], ["O", 0.2378, 0.5263, 0.7738], ["O", 0.428, 0.0552, 0.8205], ["Zr", 0.4035, 0.1787, 0.85], ["O", 0.0084, 0.0025, 0.9575], ["Ta", 0.5144, 0.6598, 0.8849], ["Zr", 0.929, 0.7084, 0.8048], ["O", 0.5241, 0.2614, 0.777], ["O", 0.7814, 0.3187, 0.7227], ["O", 0.9572, 0.1135, 0.7664], ["O", 0.0698, 0.5783, 0.7188], ["O", 0.2113, 0.0316, 0.8601], ["O", 0.3579, 0.373, 0.7006], ["Zr", 0.3509, 0.8259, 0.9325], ["O", 0.391, 0.4874, 0.9024], ["O", 0.636, 0.3138, 0.835], ["O", 0.7097, 0.143, 0.8797], ["O", 0.3301, 0.5838, 0.7177], ["O", 0.1569, 0.3444, 0.6593], ["O", 0.2985, 0.3306, 0.7687], ["Zr", 0.1161, 0.3154, 0.7554], ["O", 0.4939, 0.4691, 0.9621], ["O", 0.863, 0.898, 0.7284], ["O", 0.4727, 0.156, 0.712], ["O", 0.0282, 0.7606, 0.7657], ["Ta", 0.4624, 0.5675, 0.6869], ["O", 0.8445, 0.6818, 0.9589], ["Zr", 0.667, 0.1861, 0.6894], ["O", 0.1799, 0.1693, 0.9152], ["Ta", 0.1329, 0.8486, 0.8752], ["O", 0.5319, 0.5373, 0.79], ["O", 0.0497, 0.605, 0.8101], ["O", 0.1684, 0.1491, 0.7267], ["Ta", 0.6147, 0.4274, 0.8048], ["O", 0.3211, 0.838, 0.782], ["Zr", 0.4045, 0.2754, 0.7378], ["Zr", 0.2563, 0.7094, 0.8195], ["O", 0.0242, 0.8727, 0.909], ["O", 0.2889, 0.0533, 0.7591], ["Ta", 0.4367, 0.0458, 0.7798], ["O", 0.7692, 0.9535, 0.803], ["O", 0.4837, 0.9731, 0.9582], ["O", 0.8527, 0.6181, 0.722], ["O", 0.3054, 0.6723, 0.9597], ["Ta", 0.1825, 0.0077, 0.9346], ["Zr", 0.3302, 0.9622, 0.6939], ["Zr", 0.0671, 0.944, 0.7493], ["O", 0.3448, 0.6204, 0.6627], ["Ta", 0.796, 0.0296, 0.866], ["O", 0.1836, 0.8693, 0.9607], ["Zr", 0.7416, 0.9871, 0.7558], ["Zr", 0.1509, 0.4962, 0.6889], ["O", 0.7971, 0.1293, 0.6635], ["O", 0.7882, 0.5, 0.7826], ["O", 0.9438, 0.0039, 0.8504], ["O", 0.9855, 0.027, 0.6643], ["O", 0.9907, 0.5043, 0.9602], ["O", 0.19, 0.8186, 0.6622]]}, "structure_after_r2scan": {"lattice_angstrom": [[9.567, 5.524, 0.0], [-9.567, 5.524, 0.0], [0.0, 0.0, 45.202]], "sites_fractional": [["Ga", 0.9978, 0.5012, 0.6207], ["Ga", 0.1693, 0.8304, 0.621], ["Ga", 0.9951, 0.9984, 0.6213], ["Ga", 0.1626, 0.3343, 0.618], ["Ga", 0.336, 0.66, 0.6228], ["Ga", 0.3271, 0.16, 0.6222], ["Ga", 0.5022, 0.4987, 0.6182], ["Ga", 0.6633, 0.8317, 0.6166], ["Ga", 0.4988, 0.9997, 0.6226], ["Ga", 0.6669, 0.3322, 0.621], ["Ga", 0.8333, 0.6688, 0.6206], ["Ga", 0.8272, 0.1625, 0.6226], ["N", 0.17, 0.6634, 0.6071], ["N", 0.3329, 0.9988, 0.6071], ["N", 0.1632, 0.1652, 0.607], ["N", 0.3338, 0.4973, 0.6056], ["N", 0.4925, 0.831, 0.6068], ["N", 0.496, 0.3266, 0.6074], ["N", 0.6684, 0.6663, 0.6049], ["N", 0.8332, 0.0014, 0.6058], ["N", 0.6637, 0.1633, 0.6067], ["N", 0.8321, 0.5011, 0.6066], ["N", 0.004, 0.8366, 0.6071], ["N", 0.9923, 0.3314, 0.6069], ["Ga", 0.1677, 0.6663, 0.5639], ["Ga", 0.3337, 1.0, 0.5639], ["Ga", 0.1664, 0.1659, 0.5636], ["Ga", 0.3336, 0.5006, 0.5629], ["Ga", 0.4974, 0.8332, 0.5636], ["Ga", 0.4993, 0.3314, 0.5638], ["Ga", 0.6677, 0.6666, 0.5624], ["Ga", 0.8344, 0.0015, 0.5631], ["Ga", 0.6662, 0.1657, 0.5639], ["Ga", 0.8332, 0.5002, 0.5635], ["Ga", 0.0009, 0.8342, 0.5638], ["Ga", 0.9976, 0.3327, 0.5636], ["N", 0.0, 0.5, 0.5491], ["N", 0.1667, 0.8333, 0.5491], ["N", 0.0, 0.0, 0.5491], ["N", 0.1667, 0.3333, 0.5491], ["N", 0.3333, 0.6667, 0.5491], ["N", 0.3333, 0.1667, 0.5491], ["N", 0.5, 0.5, 0.5491], ["N", 0.6667, 0.8333, 0.5491], ["N", 0.5, 0.0, 0.5491], ["N", 0.6667, 0.3333, 0.5491], ["N", 0.8333, 0.6667, 0.5491], ["N", 0.8333, 0.1667, 0.5491], ["Ga", 0.0, 0.5, 0.5058], ["Ga", 0.1667, 0.8333, 0.5058], ["Ga", 0.0, 0.0, 0.5058], ["Ga", 0.1667, 0.3333, 0.5058], ["Ga", 0.3333, 0.6667, 0.5058], ["Ga", 0.3333, 0.1667, 0.5058], ["Ga", 0.5, 0.5, 0.5058], ["Ga", 0.6667, 0.8333, 0.5058], ["Ga", 0.5, 0.0, 0.5058], ["Ga", 0.6667, 0.3333, 0.5058], ["Ga", 0.8333, 0.6667, 0.5058], ["Ga", 0.8333, 0.1667, 0.5058], ["N", 0.1667, 0.6667, 0.4916], ["N", 0.3333, 1.0, 0.4916], ["N", 0.1667, 0.1667, 0.4916], ["N", 0.3333, 0.5, 0.4916], ["N", 0.5, 0.8333, 0.4916], ["N", 0.5, 0.3333, 0.4916], ["N", 0.6667, 0.6667, 0.4916], ["N", 0.8333, 1.0, 0.4916], ["N", 0.6667, 0.1667, 0.4916], ["N", 0.8333, 0.5, 0.4916], ["N", 0.0, 0.8333, 0.4916], ["N", 1.0, 0.3333, 0.4916], ["Ga", 0.1667, 0.6667, 0.4483], ["Ga", 0.3333, 1.0, 0.4483], ["Ga", 0.1667, 0.1667, 0.4483], ["Ga", 0.3333, 0.5, 0.4483], ["Ga", 0.5, 0.8333, 0.4483], ["Ga", 0.5, 0.3333, 0.4483], ["Ga", 0.6667, 0.6667, 0.4483], ["Ga", 0.8333, 1.0, 0.4483], ["Ga", 0.6667, 0.1667, 0.4483], ["Ga", 0.8333, 0.5, 0.4483], ["Ga", 0.0, 0.8333, 0.4483], ["Ga", 1.0, 0.3333, 0.4483], ["N", 0.0, 0.5, 0.4342], ["N", 0.1667, 0.8333, 0.4342], ["N", 0.0, 0.0, 0.4342], ["N", 0.1667, 0.3333, 0.4342], ["N", 0.3333, 0.6667, 0.4342], ["N", 0.3333, 0.1667, 0.4342], ["N", 0.5, 0.5, 0.4342], ["N", 0.6667, 0.8333, 0.4342], ["N", 0.5, 0.0, 0.4342], ["N", 0.6667, 0.3333, 0.4342], ["N", 0.8333, 0.6667, 0.4342], ["N", 0.8333, 0.1667, 0.4342], ["Ga", 0.0, 0.5, 0.3909], ["Ga", 0.1667, 0.8333, 0.3909], ["Ga", 0.0, 0.0, 0.3909], ["Ga", 0.1667, 0.3333, 0.3909], ["Ga", 0.3333, 0.6667, 0.3909], ["Ga", 0.3333, 0.1667, 0.3909], ["Ga", 0.5, 0.5, 0.3909], ["Ga", 0.6667, 0.8333, 0.3909], ["Ga", 0.5, 0.0, 0.3909], ["Ga", 0.6667, 0.3333, 0.3909], ["Ga", 0.8333, 0.6667, 0.3909], ["Ga", 0.8333, 0.1667, 0.3909], ["N", 0.1667, 0.6667, 0.3767], ["N", 0.3333, 1.0, 0.3767], ["N", 0.1667, 0.1667, 0.3767], ["N", 0.3333, 0.5, 0.3767], ["N", 0.5, 0.8333, 0.3767], ["N", 0.5, 0.3333, 0.3767], ["N", 0.6667, 0.6667, 0.3767], ["N", 0.8333, 1.0, 0.3767], ["N", 0.6667, 0.1667, 0.3767], ["N", 0.8333, 0.5, 0.3767], ["N", 0.0, 0.8333, 0.3767], ["N", 1.0, 0.3333, 0.3767], ["H", 0.3333, 1.0, 0.3542], ["H", 0.1667, 0.1667, 0.3542], ["H", 0.3333, 0.5, 0.3542], ["H", 0.5, 0.8333, 0.3542], ["H", 0.6667, 0.6667, 0.3542], ["H", 0.6667, 0.1667, 0.3542], ["H", 0.8333, 0.5, 0.3542], ["H", 0.0, 0.8333, 0.3542], ["H", 1.0, 0.3333, 0.3542], ["Ga", 0.003, 0.503, 0.0005], ["Ga", 0.1678, 0.8363, 0.0008], ["Ga", 0.9998, 0.0012, 0.9996], ["Ga", 0.1704, 0.3371, 0.0002], ["Ga", 0.3323, 0.6683, 0.9989], ["Ga", 0.3347, 0.1659, 0.0005], ["Ga", 0.5039, 0.5036, 0.0009], ["Ga", 0.6692, 0.8352, 0.999], ["Ga", 0.4988, 0.9962, 0.9979], ["Ga", 0.6675, 0.3339, 0.0069], ["Ga", 0.834, 0.67, 0.9984], ["Ga", 0.839, 0.1686, 0.9999], ["N", 0.1663, 0.6694, 0.0146], ["N", 0.3373, 0.0022, 0.0145], ["N", 0.1679, 0.168, 0.0139], ["N", 0.3355, 0.5034, 0.014], ["N", 0.5018, 0.8332, 0.0136], ["N", 0.5001, 0.3325, 0.015], ["N", 0.6692, 0.6684, 0.0144], ["N", 0.8356, 0.0019, 0.0145], ["N", 0.668, 0.1655, 0.0128], ["N", 0.8344, 0.5026, 0.0139], ["N", 0.0004, 0.8354, 0.0141], ["N", 0.0042, 0.3378, 0.0144], ["Ga", 0.1673, 0.6675, 0.0574], ["Ga", 0.3342, 0.0002, 0.0573], ["Ga", 0.1661, 0.1665, 0.0572], ["Ga", 0.3333, 0.501, 0.0571], ["Ga", 0.5003, 0.8329, 0.0566], ["Ga", 0.4983, 0.3331, 0.0584], ["Ga", 0.6674, 0.6676, 0.0571], ["Ga", 0.8337, 0.9995, 0.0572], ["Ga", 0.6664, 0.164, 0.0575], ["Ga", 0.8353, 0.5027, 0.0579], ["Ga", 0.0, 0.8339, 0.0571], ["Ga", 0.001, 0.334, 0.0573], ["N", 0.0, 0.5, 0.0716], ["N", 0.1667, 0.8333, 0.0716], ["N", 0.0, 0.0, 0.0716], ["N", 0.1667, 0.3333, 0.0716], ["N", 0.3333, 0.6667, 0.0716], ["N", 0.3333, 0.1667, 0.0716], ["N", 0.5, 0.5, 0.0716], ["N", 0.6667, 0.8333, 0.0716], ["N", 0.5, 0.0, 0.0716], ["N", 0.6667, 0.3333, 0.0716], ["N", 0.8333, 0.6667, 0.0716], ["N", 0.8333, 0.1667, 0.0716], ["Ga", 0.0, 0.5, 0.1149], ["Ga", 0.1667, 0.8333, 0.1149], ["Ga", 0.0, 0.0, 0.1149], ["Ga", 0.1667, 0.3333, 0.1149], ["Ga", 0.3333, 0.6667, 0.1149], ["Ga", 0.3333, 0.1667, 0.1149], ["Ga", 0.5, 0.5, 0.1149], ["Ga", 0.6667, 0.8333, 0.1149], ["Ga", 0.5, 0.0, 0.1149], ["Ga", 0.6667, 0.3333, 0.1149], ["Ga", 0.8333, 0.6667, 0.1149], ["Ga", 0.8333, 0.1667, 0.1149], ["N", 0.1667, 0.6667, 0.1291], ["N", 0.3333, 1.0, 0.1291], ["N", 0.1667, 0.1667, 0.1291], ["N", 0.3333, 0.5, 0.1291], ["N", 0.5, 0.8333, 0.1291], ["N", 0.5, 0.3333, 0.1291], ["N", 0.6667, 0.6667, 0.1291], ["N", 0.8333, 1.0, 0.1291], ["N", 0.6667, 0.1667, 0.1291], ["N", 0.8333, 0.5, 0.1291], ["N", 0.0, 0.8333, 0.1291], ["N", 1.0, 0.3333, 0.1291], ["Ga", 0.1667, 0.6667, 0.1724], ["Ga", 0.3333, 1.0, 0.1724], ["Ga", 0.1667, 0.1667, 0.1724], ["Ga", 0.3333, 0.5, 0.1724], ["Ga", 0.5, 0.8333, 0.1724], ["Ga", 0.5, 0.3333, 0.1724], ["Ga", 0.6667, 0.6667, 0.1724], ["Ga", 0.8333, 1.0, 0.1724], ["Ga", 0.6667, 0.1667, 0.1724], ["Ga", 0.8333, 0.5, 0.1724], ["Ga", 0.0, 0.8333, 0.1724], ["Ga", 1.0, 0.3333, 0.1724], ["N", 0.0, 0.5, 0.1865], ["N", 0.1667, 0.8333, 0.1865], ["N", 0.0, 0.0, 0.1865], ["N", 0.1667, 0.3333, 0.1865], ["N", 0.3333, 0.6667, 0.1865], ["N", 0.3333, 0.1667, 0.1865], ["N", 0.5, 0.5, 0.1865], ["N", 0.6667, 0.8333, 0.1865], ["N", 0.5, 0.0, 0.1865], ["N", 0.6667, 0.3333, 0.1865], ["N", 0.8333, 0.6667, 0.1865], ["N", 0.8333, 0.1667, 0.1865], ["Ga", 0.0, 0.5, 0.2298], ["Ga", 0.1667, 0.8333, 0.2298], ["Ga", 0.0, 0.0, 0.2298], ["Ga", 0.1667, 0.3333, 0.2298], ["Ga", 0.3333, 0.6667, 0.2298], ["Ga", 0.3333, 0.1667, 0.2298], ["Ga", 0.5, 0.5, 0.2298], ["Ga", 0.6667, 0.8333, 0.2298], ["Ga", 0.5, 0.0, 0.2298], ["Ga", 0.6667, 0.3333, 0.2298], ["Ga", 0.8333, 0.6667, 0.2298], ["Ga", 0.8333, 0.1667, 0.2298], ["N", 0.1667, 0.6667, 0.244], ["N", 0.3333, 1.0, 0.244], ["N", 0.1667, 0.1667, 0.244], ["N", 0.3333, 0.5, 0.244], ["N", 0.5, 0.8333, 0.244], ["N", 0.5, 0.3333, 0.244], ["N", 0.6667, 0.6667, 0.244], ["N", 0.8333, 1.0, 0.244], ["N", 0.6667, 0.1667, 0.244], ["N", 0.8333, 0.5, 0.244], ["N", 0.0, 0.8333, 0.244], ["N", 1.0, 0.3333, 0.244], ["H", 0.3333, 1.0, 0.2666], ["H", 0.1667, 0.1667, 0.2666], ["H", 0.3333, 0.5, 0.2666], ["H", 0.5, 0.8333, 0.2666], ["H", 0.6667, 0.6667, 0.2666], ["H", 0.6667, 0.1667, 0.2666], ["H", 0.8333, 0.5, 0.2666], ["H", 0.0, 0.8333, 0.2666], ["H", 1.0, 0.3333, 0.2666], ["O", 0.113, 0.6827, 0.9051], ["O", 0.478, 0.5958, 0.8451], ["O", 0.6834, 0.3254, 0.6608], ["O", 0.115, 0.8826, 0.7099], ["Zr", 0.0046, 0.1918, 0.9319], ["O", 0.6512, 0.8381, 0.6559], ["O", 0.5859, 0.7913, 0.7577], ["O", 0.3999, 0.3352, 0.8254], ["Zr", 0.3502, 0.3553, 0.9352], ["Zr", 0.9986, 0.6903, 0.687], ["Zr", 0.9936, 0.4, 0.8203], ["O", 0.7167, 0.6073, 0.8272], ["O", 0.8737, 0.1844, 0.8349], ["Ta", 0.9641, 0.081, 0.8099], ["Zr", 0.7816, 0.9478, 0.6847], ["O", 0.8823, 0.4199, 0.8541], ["O", 0.4271, 0.7055, 0.8034], ["O", 0.8578, 0.0325, 0.9043], ["Zr", 0.1548, 0.1856, 0.6829], ["O", 0.2905, 0.9669, 0.9089], ["O", 0.5298, 0.5198, 0.658], ["O", 0.6998, 0.8427, 0.9596], ["O", 0.0328, 0.9638, 0.7972], ["O", 0.5993, 0.062, 0.7693], ["Zr", 0.7165, 0.6816, 0.7392], ["O", 0.2588, 0.8122, 0.8548], ["O", 0.799, 0.4315, 0.9093], ["O", 0.443, 0.7719, 0.901], ["O", 0.5194, 0.2675, 0.8865], ["O", 0.3266, 0.1674, 0.9591], ["O", 0.196, 0.5168, 0.8343], ["O", 0.6476, 0.8567, 0.8558], ["Zr", 0.3757, 0.7241, 0.7516], ["O", 0.8674, 0.6958, 0.6602], ["O", 0.0675, 0.3184, 0.7127], ["O", 0.6826, 0.7041, 0.9007], ["O", 0.6313, 0.7284, 0.704], ["O", 0.1832, 0.3339, 0.9588], ["O", 0.7062, 0.0349, 0.7144], ["Zr", 0.3257, 0.467, 0.8074], ["O", 0.4892, 0.0185, 0.6639], ["O", 0.3667, 0.8542, 0.7219], ["Ta", 0.9884, 0.5045, 0.92], ["Ta", 0.711, 0.3169, 0.8748], ["O", 0.7798, 0.7519, 0.7815], ["O", 0.8749, 0.1815, 0.9608], ["O", 0.029, 0.3656, 0.9095], ["Zr", 0.8961, 0.4856, 0.7459], ["O", 0.5436, 0.4933, 0.7281], ["O", 0.9544, 0.3722, 0.7752], ["O", 0.2743, 0.1204, 0.6625], ["Zr", 0.6271, 0.7408, 0.8116], ["O", 0.1083, 0.2816, 0.8083], ["O", 0.019, 0.5294, 0.6617], ["Zr", 0.8207, 0.8142, 0.9333], ["O", 0.9862, 0.7663, 0.8482], ["O", 0.2287, 0.534, 0.7737], ["O", 0.4208, 0.0676, 0.8202], ["Zr", 0.3963, 0.1877, 0.8507], ["O", 0.0089, 0.0054, 0.9574], ["Ta", 0.5121, 0.6635, 0.8845], ["Zr", 0.9213, 0.7127, 0.8046], ["O", 0.5168, 0.2743, 0.7751], ["O", 0.7758, 0.3264, 0.7229], ["O", 0.9463, 0.1233, 0.7662], ["O", 0.0651, 0.5771, 0.7179], ["O", 0.2064, 0.0343, 0.8602], ["O", 0.3416, 0.3544, 0.6983], ["Zr", 0.3487, 0.8285, 0.9328], ["O", 0.3942, 0.4884, 0.9017], ["O", 0.6263, 0.319, 0.8355], ["O", 0.7022, 0.1463, 0.8787], ["O", 0.3289, 0.5803, 0.7182], ["O", 0.1426, 0.3347, 0.6587], ["O", 0.2911, 0.3386, 0.767], ["Zr", 0.107, 0.3236, 0.7554], ["O", 0.4975, 0.474, 0.9616], ["O", 0.8636, 0.9023, 0.7291], ["O", 0.4659, 0.1596, 0.7118], ["O", 0.0165, 0.7563, 0.7649], ["Ta", 0.4676, 0.5577, 0.6921], ["O", 0.8429, 0.6848, 0.9584], ["Zr", 0.6649, 0.1913, 0.6895], ["O", 0.1819, 0.1721, 0.915], ["Ta", 0.1283, 0.8503, 0.8747], ["O", 0.5259, 0.5408, 0.7887], ["O", 0.0432, 0.61, 0.8099], ["O", 0.1608, 0.1446, 0.7264], ["Ta", 0.6071, 0.4322, 0.8049], ["O", 0.3219, 0.8489, 0.7817], ["Zr", 0.3894, 0.2747, 0.7364], ["Zr", 0.2509, 0.7144, 0.8183], ["O", 0.0223, 0.8769, 0.909], ["O", 0.284, 0.0577, 0.7585], ["Ta", 0.4322, 0.0558, 0.7798], ["O", 0.7624, 0.9574, 0.8026], ["O", 0.4837, 0.9755, 0.9579], ["O", 0.8429, 0.6184, 0.7212], ["O", 0.3046, 0.6735, 0.9594], ["Ta", 0.1807, 0.009, 0.9347], ["Zr", 0.3256, 0.9652, 0.6927], ["Zr", 0.0633, 0.9435, 0.7482], ["O", 0.3392, 0.6116, 0.6637], ["Ta", 0.7932, 0.0347, 0.8658], ["O", 0.1828, 0.8697, 0.9606], ["Zr", 0.7334, 0.9983, 0.7561], ["Zr", 0.1506, 0.4945, 0.6875], ["O", 0.7954, 0.1355, 0.6634], ["O", 0.7782, 0.5038, 0.7822], ["O", 0.9379, 0.007, 0.8494], ["O", 0.9747, 0.0194, 0.6633], ["O", 0.99, 0.5068, 0.9601], ["O", 0.1858, 0.8175, 0.6618]]}, "definitions": "The barrier for holes is the channel's valence edge less the insulator's, and that for electrons is the insulator's conduction edge less the channel's. By our own rule, the glass's valence edge passes over one filled level for every 20 anions, which in oxides usually puts it 0.2 to 0.7 eV under the highest, and with nitrogen can put it further. Its conduction edge passes over up to as many empty levels that are spread over fewer than ten atoms.", "run_times": ["r²SCAN and HSE06 on the channel's crystal (4 atoms): 11 s on 16 vCPUs (Intel Xeon).", "melt, quench and vibrations of the glass with PET-MAD, 6 runs (104 atoms): 2,234 to 3,612 s each on 4 vCPUs (AMD EPYC).", "r²SCAN relaxation of the glass in the DFT code, 6 runs (104 atoms): 154 to 640 s each on 16 vCPUs (AMD EPYC, Intel Xeon).", "levels of the glass in the DFT code, once with HSE06 and twice with dielectric-dependent PBE0, 6 runs (104 atoms): 223 to 588 s each on 16 vCPUs (AMD EPYC, Intel Xeon).", "melt and quench of the insulator on the channel with PET-MAD, 10 runs (281 atoms): 701 to 3,771 s each on 16 vCPUs (AMD EPYC, Intel Xeon).", "r²SCAN relaxation of the stack in the DFT code, 10 runs (371 atoms): 381 to 808 s each on 16 vCPUs (Intel Xeon)."]}